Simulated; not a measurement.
{"formula": "Sc5NCl8", "space_group": "C2/m", "property": "plasma frequency and Fermi velocity", "method": {"name": "r²SCAN", "program": "The DFT code and BoltzTraP2 26.3.1", "known_error": "In our tests on 28 metals, its plasma frequencies missed the measured ones by 13% in the median and were mostly too high, most of all in the magnets Fe and FeSn, at 1.7 and 2.6 times the measured."}, "notes": ["BoltzTraP2 interpolated the bands from 12388 irreducible k-points. The sums over the Fermi surface are at 300 K, without spin–orbit coupling. The plasma frequency is Drude's, unscreened. All electrons are taken to have one mean free path λ, which isn't calculated. Correlations that make electrons heavier are left out.", "These are the figures of the magnetic order that is given, and can change much with that order.", "The remaining notes are on the crystal's structure and ground state.", "Without a U, r²SCAN can turn an insulating oxide or halide with moments into a metal.", "r²SCAN can give a metal moments that are too large, or that the real one lacks, and can choose the wrong order."], "caution": "Some of these results are doubtful; see the notes after them.", "structure": {"cell": {"a": 17.919, "b": 3.509, "c": 12.024, "beta": 130.04}, "sites": [["Sc", "2a", 0, 0, 0], ["Sc", "4i", 0.1572, 0, 0.6682], ["Sc", "4i", 0.4897, 0, 0.6114], ["N", "2c", 0, 0, 0.5], ["Cl", "4i", 0.0258, 0, 0.2354], ["Cl", "4i", 0.303, 0, 0.4394], ["Cl", "4i", 0.3287, 0, 0.1662], ["Cl", "4i", 0.3679, 0, 0.8929]], "relaxed_in": "r²SCAN", "starting_structure": "a calculated one from the Materials Project"}, "values": {"plasma_frequency_eV": 1.88, "rms_fermi_velocity_1e5_m_per_s": 3.42, "resistivity_times_mean_free_path_1e-16_ohm_m2": 52.3, "lowest_plasma_frequency_eV": 0.22, "highest_plasma_frequency_eV": 3.24, "resistivity_times_mean_free_path_along_best_axis_1e-16_ohm_m2": 18.1, "resistivity_times_mean_free_path_along_worst_axis_1e-16_ohm_m2": null, "spin_polarisation_of_current_percent": 23}, "ground_state": {"method": "r²SCAN", "program": "dft", "energy_above_hull_meV_per_atom": 1, "magnetic_order": "ferromagnetic"}, "notes_on_the_results": {"notes": ["The plasma frequency is 3.24 eV along b, 0.33 at 6° from the normal to the bc plane and 0.22 at 6° from c, with a root mean square of 1.88.", "The resistivity times λ is 18.1 × 10⁻¹⁶ Ω m² along b, 657 at 2° from the normal to the bc plane and 2100 at 2° from c, with a harmonic mean of 52.3. A product of over 999 isn't given as a value, since it is only rough, and the k-mesh's noise can make it far too low.", "The mean plasma frequency is 1.48 eV for the majority spin and 1.17 eV for the minority spin, which add in squares. In these sums the two spins have 0.14 and 0.10 states per eV and atom, with root-mean-square velocities of 3.46 and 3.36 × 10⁵ m/s. With one relaxation time, the current's spin polarisation is 23%, in favour of the majority spin.", "Its free electrons move almost only along one direction. Such a metal often opens a gap by a Peierls distortion, which needs a larger cell or less symmetry than the relaxation allows."]}, "run_times": {"this_property": ["r²SCAN single point with band energies, 22 runs (14 atoms, 320 k-points, spin-polarised): from 43 s (bands at 88 k-points) to 2.2 min (bands at 1,376 k-points) on 16 vCPUs (AMD EPYC), summing to 33 min.", "BoltzTraP2, band interpolation and Boltzmann transport, 4 runs (14 atoms, 8 bands): from 3 s (88 irreducible k-points) to 13 s (1,580 irreducible k-points) on 4 vCPUs (AMD EPYC), summing to 23 s.", "BoltzTraP2, band interpolation and Boltzmann transport, 2 runs (14 atoms, 8 bands): 53 s (4,222 irreducible k-points) and 8.6 min (12,388 irreducible k-points) on 32 vCPUs (Intel Xeon).", "Together these used 14 vCPU-hours."]}}